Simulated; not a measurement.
{"formula": "FeNb4S8", "space_group": "C2/m", "property": "electric field gradients and quadrupole couplings", "method": {"name": "r²SCAN+rVV10", "program": "dft", "known_error": "In our tests on 74 crystals, none a known magnet or with a U, 83 quadrupole couplings lay typically 10% from the measured ones, but small ones can be far off, and in four salts with nearly degenerate d orbitals Fe's Mössbauer splittings were mostly 1.6 to 3 times too large."}, "notes": ["The gradients are for atoms at rest. Vzz is the tensor's principal value of largest size. A coupling is the size of eQVzz/h, for the isotope's tabulated quadrupole moment Q (Stone, IAEA, INDC(NDS)-0833, 2021). A site's number counts its element's sites in the structure's order.", "The gradients are those of the magnetic state, whose order, uneven filling of the orbitals or slight distortion can give a site a gradient or an asymmetry that the structure's symmetry forbids. Where it makes a site's atoms differ, the largest is given. An NQR line leaves out the hyperfine field of that order, which would split it.", "The remaining notes are on the crystal's structure and ground state.", "Without a U, r²SCAN+rVV10 can turn an insulating sulfide or selenide with moments into a metal, as r²SCAN did GaV₄S₈ in our tests, though most such metals had no gap in HSE06 either.", "r²SCAN+rVV10 can give a metal moments that are too large, or that the real one lacks, and can choose the wrong order."], "caution": "Some of these results are doubtful; see the notes after them.", "values": {"sites": {"Fe": {"Vzz_1e21_V_per_m2": 11.6, "asymmetry": 0.17}, "Nb1": {"Vzz_1e21_V_per_m2": -3.84, "asymmetry": 0.53, "Vzz_axis": "at 60° to its shortest bond (to S)", "isotope": "93Nb", "quadrupole_coupling_size_MHz": 29.7, "highest_NQR_line_MHz": 4.84}, "Nb2": {"Vzz_1e21_V_per_m2": -4.54, "asymmetry": 0.49, "Vzz_axis": "at 58° to its shortest bond (to S)", "isotope": "93Nb", "quadrupole_coupling_size_MHz": 35.1, "highest_NQR_line_MHz": 5.73}, "S1": {"Vzz_1e21_V_per_m2": 3.29, "asymmetry": 0.28, "isotope": "33S", "quadrupole_coupling_size_MHz": 5.53, "highest_NQR_line_MHz": 2.8}, "S2": {"Vzz_1e21_V_per_m2": -2.7, "asymmetry": 0.17, "isotope": "33S", "quadrupole_coupling_size_MHz": 4.52, "highest_NQR_line_MHz": 2.27}, "S3": {"Vzz_1e21_V_per_m2": -3.8, "asymmetry": 0.09, "isotope": "33S", "quadrupole_coupling_size_MHz": 6.38, "highest_NQR_line_MHz": 3.19}, "S4": {"Vzz_1e21_V_per_m2": -2.93, "asymmetry": 0.35, "isotope": "33S", "quadrupole_coupling_size_MHz": 4.92, "highest_NQR_line_MHz": 2.51}}}, "structure": {"cell": {"a": 24.831, "b": 3.342, "c": 5.783, "beta": 103.78}, "sites": [["Fe", "2a", 0, 0, 0], ["Nb", "4i", 0.1268, 0, 0.1324], ["Nb", "4i", 0.3745, 0, 0.3846], ["S", "4i", 0.0597, 0, 0.392], ["S", "4i", 0.1907, 0, 0.5247], ["S", "4i", 0.3107, 0, 0.981], ["S", "4i", 0.4387, 0, 0.1098]], "relaxed_in": "r²SCAN+rVV10", "starting_structure": "a calculated one from the Materials Project"}, "ground_state": {"method": "r²SCAN+rVV10", "program": "dft", "energy_above_hull_meV_per_atom": 29, "magnetic_order": "antiferromagnetic"}, "notes_on_the_results": {"notes": ["By Löwdin's projections, Nb1's d orbitals hold 4.14 electrons, and dxy + dx²−y² − (dxz + dyz)/2 − dz² is +0.02, with z along the axis of Vzz; Nb2's d orbitals hold 4.13 electrons, and dxy + dx²−y² − (dxz + dyz)/2 − dz² is +0.04, with z along the axis of Vzz. These counts move charge from anions to cations, so they compare only between sites with like neighbours, and to about 0.03 electron. A positive imbalance makes Vzz more positive, but uneven p orbitals, which aren't counted, often outweigh it.", "At Fe, S1, S2, S3 and S4, a coarser mesh of k-points may change the gradient by up to a quarter, or by 0.04 × 10²¹ V/m² where it is small.", "The remaining notes are on the crystal's structure and ground state.", "The crystal lies 29 meV per atom above another structure of this formula, one from the Materials Project in space group P6_3/mmc.", "In its magnetic order, a distortion shifts atoms by up to 0.01 Å, which is averaged out in the structure that is given."]}, "run_times": {"this_property": ["r²SCAN+rVV10 single point with electric field gradients (26 atoms, 224 k-points, spin-polarised): 7.1 min on 32 vCPUs (AMD EPYC).", "r²SCAN+rVV10 single point with electric field gradients (26 atoms, 108 k-points, spin-polarised): 6.1 min on 16 vCPUs (AMD EPYC).", "r²SCAN+rVV10 single point (26 atoms, 216 k-points, spin-polarised): 2.4 min on 32 vCPUs (AMD EPYC).", "Together these used 6.7 vCPU-hours."]}}